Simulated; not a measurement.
{"fragment": "CH3CHOH", "formula": "C2H5O", "covered_by": "CO*, 12 in the cell, or 10.7 a nm²", "face": "Mo(110)", "about": "Part of a network of reactions for the thermal atomic layer deposition of Mo on itself. The slab was cut from the crystal at rev-vdW-DF2's lattice (a = 3.149 Å), and is 6.7 Å thick, with its lowest 50% of atoms held. In rev-vdW-DF2's tests of this slab with Cl, CO and an adatom, a finer k-mesh than the energies' moved an energy of adsorption by up to 0.03 eV (1.5%), a wider cell (where the site was the same) by 0.02 eV (0.8%), and more held layers by 0.02 eV (0.9%), where the percentages are of those energies' mean size. ", "method": "Plane-wave PAW DFT in our DFT code. rev-vdW-DF2 made the structures and vibrations, from starts that learned potentials proposed, and r²SCAN+rVV10, optB88-vdW and RPBE are single points on those structures. optB88-vdW is close kin to rev-vdW-DF2, so their agreement shows little. RPBE has no dispersion, so it binds large fragments too weakly, to the slab and to each other. A star marks what is adsorbed. Energies are electronic, with no zero-point energy unless they say so. PET-MAD ran with D3 dispersion. The slab is Mo64, with its lowest 32 atoms held, in a cell of 1.12 nm² by 27.5 Å, with a dipole correction. Its k-mesh is 2×2 shifted for structures and 3×3 for energies, which are extrapolated from a Gaussian smearing of 0.2 eV. Each energy had a search for lower electronic states. rev-vdW-DF2's also tested for a magnet, and the other methods have spin only where it found one. In a bond or a structure the slab's atoms are marked (s) and the layer's (l), and z is from the slab's highest atom under the layer alone. Atoms count as bonded within 1.22 times the sum of their covalent radii plus 0.1 Å, and hollows of different stacking aren't told apart. Wavenumbers are with the slab held still, so by the reduced mass the stretch of a bond to one of its atoms is too low, by up to about half where that atom is much the lighter. The layer is held still too, so the stretch of a heavy atom's bond to one of its light atoms can be several times too low. The layer's copies are spectators, and whatever the equation names is added to them. Every structure has that same count, which stay whole on the slab but are arranged anew, and its energy is taken against the layer alone, as its own search arranged it, which needn't be the lowest way. What is added can squeeze the spectators into the rest of a small cell, which can cost more than on a wide face at this coverage. Only a metal atom that is added, bare or in a complex, may bond to spectators, and not if one of its ligands is their like. Any other bond to one counts as another species, and so as another step. Whether such a layer would form, or last at a process's temperature, isn't tested here.", "the_layer_alone_in_rev-vdW-DF2": {"copies_by_their_bonds": {"C to 1 Mo": 8, "C to 3 Mo": 4}}, "known_errors": ["Against 9 binding energies of H, O and small molecules on Ru, Rh and Ir, derived from measurements, the mean absolute error was 0.33 eV (29% of the mean size) in rev-vdW-DF2, 0.49 (43%) in r²SCAN+rVV10, 0.33 (29%) in optB88-vdW and 0.29 (25%) in RPBE. In rev-vdW-DF2, all of them were too strong. RPBE's error is mostly that of NH₃ and two alkanes, which it binds too weakly or not at all. In rev-vdW-DF2, 7 differences between them of over 0.2 eV (0.61 on average) were 25% off, and 100% had the right sign. So rev-vdW-DF2 missed our pass mark (0.2 eV and 25%, with differences under 50% off and 85% right in sign). Trends between faces are barely tested. No measured case had a halogen, a precursor or a large ligand, or was on Mo or a compound.", "That check is of clean faces. Among spectators only two values were checked, water's binding among O on Ru and CO's barrier to burning among O on Rh (with 0.44 of a layer, against the measured 0.5), and the mean absolute error was 0.18 eV (20% of the mean size) in rev-vdW-DF2, 0.33 (37%) in r²SCAN+rVV10, 0.18 (21%) in optB88-vdW and 0.27 (30%) in RPBE. These are too few for a pass.", "A lower arrangement may exist. A fragment that is no step's reactant has seldom had such a start.", "Of 161 random states and tops on covered faces, a search twice as long from another seed found one lower by over 0.1 eV for 29 (18%), by 1.12 eV at most, and only a higher one for 25. It found one for 1 of the 2 that had none.", "In 14 random cases with no spin in the narrower cells, VASP's r²SCAN+rVV10 gave the saddles' heights over their two ends within 0.008 eV of this program's on average (1.0% of their mean size), and 0.04 eV at worst."], "search": "The learned potential PET-MAD relaxed 72 starts, and then 32 changes to the lowest. Some were set aside, as it bonded to a spectator (2 starts). Another learned potential relaxed the lowest again. DFT relaxed 5 of the proposed structures.", "reaction": "2 CH4(g) + H2O(g) → CH3CHOH* + 2.5 H2(g)", "its_energy_eV": {"covered": {"rev-vdW-DF2": 1.73, "r²SCAN+rVV10": 1.86, "optB88-vdW": 1.73, "RPBE": 2.73, "range": "1.00 eV, 50% of their mean size (0.13 eV without RPBE)", "signs": "agree"}, "clean": {"rev-vdW-DF2": 0.98, "r²SCAN+rVV10": 1.03, "optB88-vdW": 0.97, "RPBE": 2.14}}, "rise_from_the_clean_face_eV": {"rev-vdW-DF2": 0.75, "r²SCAN+rVV10": 0.83, "optB88-vdW": 0.76, "RPBE": 0.58, "range": "0.25 eV, 34% of their mean size (0.08 eV without RPBE)", "signs": "agree"}, "in_rev-vdW-DF2": {"bonded": "it lies clear of the slab", "bonded_on_the_clean_face": "C to 2 Mo; H to 1 Mo; O to 1 Mo", "bonds_to_the_slab_Å": "none, and the nearest contact is 4.01 Å", "own_bonds_Å": {"C1–H2": 1.09, "C1–H3": 1.1, "C1–H4": 1.11, "C1–C5": 1.46, "C5–H6": 1.1, "C5–O7": 1.26, "O7–H8": 1.08}, "bader_charge_e": 0.84, "bader_charges_e": {"C1": 0.02, "H2": 0.07, "H3": 0.08, "H4": 0.12, "C5": 0.86, "H6": 0.14, "O7": -1.09, "H8": 0.65}, "work_function_eV": {"the_layer_alone": 6.63, "with_it": 4.94}, "wavenumbers_cm-1": "25 68 84 119 153 215 229 492 776 906 1072 1114 1175 1318 1324 1391 1398 1438 1598 1986 2935 2982 3038 3080", "to_the_nearest_spectators_Å": ["H8–O(l) 1.39", "H6–O(l) 2.31", "C5–O(l) 2.58"], "structure_Å": "C1 0.00 0.00 5.67; H2 0.64 -0.54 6.37; H3 -0.80 0.56 6.18; H4 0.58 0.76 5.12; C5 -0.60 -0.88 4.67; H6 -1.30 -0.47 3.93; O7 -0.35 -2.11 4.64; H8 -0.80 -2.54 3.76; O(l) -1.49 -2.86 2.59; O(l) -1.80 1.62 3.08; O(l) 0.96 -0.30 2.69"}, "notes": ["CH3CHOH* is bound differently on the clean face (C to 2 Mo; H to 1 Mo; O to 1 Mo), so the two faces' values are of unlike states."], "doubts": ["Some of these results are doubtful; see the notes after them."], "notes_on_the_results": {"doubts": ["CH3CHOH* has no bond to the surface, but a Bader charge of +0.84 e in rev-vdW-DF2. The energy of such a transfer of charge depends on the cell's area, and these functionals tend to overstate it."]}, "run_times": ["a search for a fragment's layers with the learned potential PET-MAD (104 atoms): 2,762 s on 16 vCPUs (AMD EPYC).", "anneals by molecular dynamics, and relaxations with a learned potential, and not DFT (88 atoms): 91 s on one shared H100.", "relaxations with a learned potential, and not DFT, 2 runs (88 to 96 atoms): 1 to 4 s each on one shared H100.", "rev-vdW-DF2 relaxation of a slab in our DFT code, 9 runs (88 to 96 atoms): 81 to 375 s each on 16 vCPUs (AMD EPYC).", "rev-vdW-DF2 single point on a slab in our DFT code, with a search for lower electronic states, 4 runs (88 to 96 atoms): 29 to 577 s each on 16 vCPUs (AMD EPYC, Intel Xeon).", "a search for a fragment's poses with the learned potential PET-MAD (72 atoms): 450 s on 16 vCPUs (AMD EPYC).", "a search for a fragment's poses among spectators with the learned potential PET-MAD (96 atoms): 367 s on 16 vCPUs (AMD EPYC).", "r²SCAN+rVV10 single point on a slab in our DFT code, with a search for lower electronic states, 2 runs (88 to 96 atoms): 232 to 245 s each on 16 vCPUs (AMD EPYC, Intel Xeon).", "optB88-vdW single point on a slab in our DFT code, with a search for lower electronic states, 2 runs (88 to 96 atoms): 78 to 154 s each on 16 vCPUs (AMD EPYC, Intel Xeon).", "RPBE single point on a slab in our DFT code, with a search for lower electronic states, 2 runs (88 to 96 atoms): 43 to 80 s each on 16 vCPUs (AMD EPYC).", "rev-vdW-DF2 force constants of an adsorbate by finite differences in our DFT code, 2 runs (96 atoms): 538 to 581 s each on 16 vCPUs (AMD EPYC, Intel Xeon)."]}